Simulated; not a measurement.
{"formula": "WC", "space_group": "P-6m2", "property": "dilute substitutional solute", "of": {"solute": "Au"}, "method": {"name": "r²SCAN supercell, relaxed in a fixed cell and corrected for its strain", "program": "dft", "known_error": "In pure non-magnetic metals, plain r²SCAN missed 22 measured heats of solution by 0.13 eV on average and up to 0.5, 32 changes of volume by 0.6 Å³ and up to 3.8, with transition metals' the worst, and 18 bindings with a vacancy by 0.07 eV and up to 0.2, and all three heats at saturation were 0.3 to 0.7 eV too high; no compound was checked."}, "notes": ["One atom of Au took the place of one of W or C in a supercell of 64 atoms that repeats every 9.6 Å, and the atoms were relaxed in the fixed cell. Each of two unlike sites was calculated.", "No site between the atoms was calculated. Each relaxation kept its starting symmetry, so a lower form with less would have been missed. Zero-point motion and the entropy of vibrations are left out.", "The values leave out spin–orbit coupling."], "structure": {"cell": {"a": 2.912, "c": 2.836}, "sites": [["W", "1a", 0, 0, 0], ["C", "1d", "1/3", "2/3", 0.5]], "relaxed_in": "r²SCAN", "starting_structure": "a measured one from the Crystallography Open Database"}, "values": {"replaces": "W", "heat_of_solution_from_its_element_eV": 5.27, "chemical_potential_of_the_replaced_atom_for_that_heat_from_its_element_eV": -0.35, "heat_of_solution_at_saturation_eV": 5.27, "change_of_volume_Å3_per_solute_atom": 3.1}, "ground_state": {"method": "r²SCAN", "program": "dft", "energy_above_hull_meV_per_atom": 0, "magnetic_order": "none"}, "notes_on_the_results": {"notes": ["Its heat of solution on W is 5.27 eV, counted from fcc Au (space group Fm-3m). That is for the growth of the host that favours the solute most, with a chemical potential, counted from the element at 0 K, of −0.35 eV for W, in equilibrium with elemental C. It would be 9.23 eV on C, in the growth that favours each. None of the compounds of Au that were calculated would form first in that growth, so the heat at saturation is the same. The higher that is, the less dissolves.", "Relaxing moves the nearest atoms: 6 C by 0.15 Å outwards on average. By the cell's stress and the host's bulk modulus, each atom of Au would swell the crystal by 3.1 Å³, or 30% of a mean atom's volume. For the fixed cell's strain, 0.01 eV has been taken off its energy there. No moment was put on the solute."]}, "run_times": {"this_property": ["Choice of a supercell: 3 s on 16 vCPUs (AMD EPYC).", "r²SCAN single point, 3 runs (2 atoms, 6,912 k-points): 9 to 16 s each on 4 vCPUs (Intel Xeon), summing to 40 s.", "r²SCAN single point, 4 runs (64 atoms): from 45 s (3×3×3 k-mesh, spin-polarised) to 2.0 min (6×6×6 k-mesh) on 16 vCPUs (AMD EPYC), summing to 5.2 min.", "r²SCAN relaxation in a fixed cell, 4 runs (64 atoms, 3×3×3 k-mesh): from 38 s to 52 s (both of those: 6 steps) on 16 vCPUs (AMD EPYC), summing to 2.8 min.", "Together these used 2.2 vCPU-hours.", "Its runs, timed or not, include those on the perfect crystal, but not any shared ones behind its elements' energies and its competing phases."]}}